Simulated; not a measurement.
{"formula": "NaGeO(AsO4)", "space_group": "C2/c", "property": "orbital make-up of the electronic states", "method": {"name": "r²SCAN, with Löwdin's projections of the states", "program": "our DFT code", "known_error": "In our tests on 61 crystals, our DFT code and VASP agreed within 0.05 eV on a centre and 1 point on a share nine times in ten, but another choice of orbitals often changes a share by 10 to 60% of itself, and typically moves a centre by 0.1 eV, or by 0.3 for an early metal's d and 0.7 for a metal's p."}, "notes": ["Our DFT code projects the states on free atoms' orbitals, made orthogonal by Löwdin's method, and our own script averages over energy, so counts and shares are approximate.", "A shell's centre is the mean energy of the middle 80% of its filled states, over all its element's atoms, and its marks are the means around their 10% and 90% points. Its count includes its share of the bonds, so a formally empty shell has one too.", "What a shell has below the lowest energy that is counted, as in the 2s bands of N, O and F, is left out, so its count can be short.", "Energies are from the valence-band top, and states are counted down to −12 eV, or −17 for Ge 4s and As 4s. A shell may have gaps between its marks, so its centre is a mean and needn't be a level. Weight in a distant band can pull a mark far out, and the centre too.", "The shares of the highest filled and the lowest empty state are means over any states that are degenerate with them. Those within 0.3 eV can differ, since a flatter band nearby can outweigh that state.", "The rest of the states lies in shells that aren't named, such as most elements' outer s, or in no orbital, as between the atoms. At the lowest empty state it is so large that the named shells are a poor description. Most metals' empty p shells aren't projected on, so their neighbours' counts and shares take in part of that weight.", "The remaining notes are on the crystal's structure and ground state.", "The gap in r²SCAN is typically 20 to 30% too narrow, by our tests."], "structure": {"cell": {"a": 6.572, "b": 8.673, "c": 6.771, "beta": 113.42}, "sites": [["Na", "4e", 0, 0.3285, 0.25], ["Ge", "4a", 0, 0, 0], ["As", "4e", 0, 0.6847, 0.25], ["O", "4e", 0, 0.0683, 0.25], ["O", "8f", 0.1076, 0.2045, 0.6095], ["O", "8f", 0.191, 0.4335, 0.9259]], "relaxed_in": "r²SCAN", "starting_structure": "a calculated one from the Alexandria database"}, "values": {"filled_shells": {"Ge 4s": {"electrons_per_atom": 0.6, "centre_eV": -8.12, "lower_mark_eV": -10.1, "upper_mark_eV": -4.2}, "Ge 4p": {"electrons_per_atom": 1.0, "centre_eV": -5.18, "lower_mark_eV": -8.2, "upper_mark_eV": -2.4}, "As 4s": {"electrons_per_atom": 0.5, "centre_eV": -9.11, "lower_mark_eV": -10.1, "upper_mark_eV": -6.1}, "As 4p": {"electrons_per_atom": 1.2, "centre_eV": -5.2, "lower_mark_eV": -6.9, "upper_mark_eV": -2.8}, "O 2p": {"electrons_per_atom": 5.0, "centre_eV": -2.66, "lower_mark_eV": -6.7, "upper_mark_eV": -0.6}}, "shares_within_0.3_eV_of_the_valence_band_top_percent": {"O 2p": 97, "the rest": 2}, "shares_within_0.3_eV_of_the_conduction_band_bottom_percent": {"O 2p": 23, "Ge 4s": 22, "As 4s": 16, "As 4p": 1, "the rest": 38}, "shares_of_the_highest_filled_state_percent": {"O 2p": 98, "the rest": 2}, "shares_of_the_lowest_empty_state_percent": {"Ge 4s": 22, "O 2p": 21, "As 4s": 16, "the rest": 41}}, "ground_state": {"method": "r²SCAN", "program": "our DFT code", "energy_above_hull_meV_per_atom": 0, "magnetic_order": "none"}, "run_times": {"this_property": ["Our DFT code, r²SCAN single point with density of states (16 atoms, 100 k-points, 1,089-point k-mesh for the density of states): 39 s on 16 vCPUs (Intel Xeon)."]}}